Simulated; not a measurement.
{"formula": "ZnGeAs2", "space_group": "I-42d", "property": "the band gap in the modified Becke–Johnson potential, a semilocal stand-in for a hybrid", "method": {"name": "the mBJ potential, starting from the crystal as relaxed in r²SCAN", "program": "VASP 6.6.1", "run_in": "mBJ", "in_general": "Tran and Blaha's potential (2009) is made for gaps. It is self-consistent on the ground state's structure and magnetic order, without spin–orbit coupling. In our tests against measured gaps, it erred by 0.2 eV without bias for 29 common s–p semiconductors, where r²SCAN was 0.55 too low. mBJ averaged 0.7 too low for wide-gap insulators, 0.4 for empty d shells and 1.3 for copper(I). Open d shells can be far off. VASP gives the potential and its levels, and our own scripts find the band edges.", "caveats": ["The authors of mBJ fitted its two parameters to the measured band gaps of 23 solids, and this crystal may have been among them."]}, "structure": {"cell": {"a": 5.672, "c": 11.203}, "sites": [["Zn", "4a", 0, 0, 0], ["Ge", "4b", 0, 0, 0.5], ["As", "8d", 0.2509, 0.25, 0.125]], "relaxed_in": "r²SCAN", "starting_structure": "a measured one from the Crystallography Open Database"}, "values": {"band_gap_in_mBJ_in_eV": 1.09, "excess_of_the_least_direct_gap_over_the_band_gap_in_mBJ_in_eV": 0}, "notes_on_the_results": {"notes": ["Band gap in mBJ, by VASP, on the structure that r²SCAN gave: 1.09 eV, direct, at Γ.", "The potential's strength c, which follows from the cell's mean of |∇ρ|/ρ, is 1.23. Becke and Johnson's own potential has c = 1.", "Band gap in r²SCAN itself, by our DFT code in the ground state: 0.60 eV, direct, at Γ."]}, "run_times": {"this_calculation": ["VASP, mBJ ground state and band-edge search (8 atoms, 5×5×5 k-mesh): 97 s on 16 vCPUs (AMD EPYC)."]}}